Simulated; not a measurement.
{"formula": "WMoSe3S", "space_group": "P-6m2", "property": "Bader charges", "method": {"name": "r²SCAN+rVV10, with Bader's analysis of the density", "program": "our DFT code", "known_error": "In our tests on over 100 crystals, our DFT code's and VASP's mean charges of an element differed by 0.01 e in the median, and by about 0.3 e at most, in perchlorates, where our DFT code's match a calculation with all the electrons."}, "notes": ["Sites are numbered by element in the order of the structure's list, and are given only where an element's atoms differ by 0.05 e or more.", "A Bader charge is not an oxidation state: in a salt it's usually smaller, and in an alloy it also counts how the atoms share the space.", "Our own script averages the atoms' charges, and gives any maximum of the density on a bond between two like atoms of a non-metal or metalloid to those atoms.", "The values leave out spin–orbit coupling."], "caution": "The crystal's structure or ground state is in some doubt; see the notes after the results.", "structure": {"cell": {"a": 3.267, "c": 25.942}, "sites": [["W", "1a", 0, 0, 0], ["W", "1b", 0, 0, 0.5], ["Mo", "2h", "1/3", "2/3", 0.2458], ["Se", "2g", 0, 0, 0.1814], ["Se", "2g", 0, 0, 0.3102], ["Se", "2h", "1/3", "2/3", 0.4353], ["S", "2h", "1/3", "2/3", 0.059]], "relaxed_in": "r²SCAN+rVV10", "starting_structure": "a calculated one from the Alexandria database"}, "values": {"mean_charges_e": {"W": 1.32, "Mo": 1.05, "Se": -0.54, "S": -0.75}, "charges_of_unlike_sites_e": {"W1": 1.49, "W2": 1.16, "Se1": -0.52, "Se2": -0.52, "Se3": -0.58}, "mean_basin_volumes_Å3": {"W": 13.6, "Mo": 13.6, "Se": 23.6, "S": 21.8}}, "ground_state": {"method": "r²SCAN+rVV10", "program": "our DFT code", "energy_above_hull_meV_per_atom": 11, "magnetic_order": "none"}, "notes_on_the_results": {"notes": ["The remaining notes are on the crystal's structure and ground state.", "The crystal's relaxation began in space group P3m1 with 12 atoms in the primitive cell, and ended within 0.03 Å of the higher symmetry of space group P-6m2.", "At its size, the gap in r²SCAN+rVV10 is typically 20 to 40% too narrow, by our tests, and can be under half the real one."]}, "run_times": {"this_property": ["Our DFT code, r²SCAN+rVV10 single point with Bader charges (12 atoms, 288 k-points): 57 s on 4 vCPUs (AMD EPYC)."]}}